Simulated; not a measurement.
{"formula": "TlCu2O2(SeO4)2", "space_group": "C2/m", "property": "orbital make-up of the electronic states", "method": {"name": "r²SCAN, with Löwdin's projections of the states", "program": "our DFT code", "known_error": "In our tests on 61 crystals, our DFT code and VASP agreed within 0.05 eV on a centre and 1 point on a share nine times in ten, but another choice of orbitals often changes a share by 10 to 60% of itself, and typically moves a centre by 0.1 eV, or by 0.3 for an early metal's d and 0.7 for a metal's p."}, "notes": ["Our DFT code projects the states on free atoms' orbitals, made orthogonal by Löwdin's method, and our own script averages over energy, so counts and shares are approximate.", "A shell's centre is the mean energy of the middle 80% of its filled states, over all its element's atoms, and its marks are the means around their 10% and 90% points. Its count includes its share of the bonds, so a formally empty shell has one too.", "What a shell has below the lowest energy that is counted, as in the 2s bands of N, O and F, is left out, so its count can be short.", "Energies are from the Fermi level, and states are counted down to −12 eV, or −17 for Tl 6s. A shell may have gaps between its marks, so its centre is a mean and needn't be a level. Weight in a distant band can pull a mark far out, and the centre too.", "Densities of states are of both spins, and are converged to about 5%, except beside narrow peaks and in dips. Those at the Fermi level are averaged over about 0.1 eV, so beside a steep edge they take in its tail.", "The rest of the states lies in shells that aren't named, such as most elements' outer s, or in no orbital, as between the atoms. Most metals' empty p shells aren't projected on, so their neighbours' counts and shares take in part of that weight.", "These states are calculated without spin–orbit coupling, which would split Se 4p and Tl 6p.", "The remaining notes are on the crystal's structure and ground state.", "r²SCAN binds monovalent Cu in oxides too weakly against divalent Cu and the metal, by about 0.1 eV for each Cu atom in our test against measurement. So it makes Cu₂O unstable against CuO and Cu, though the real one is stable.", "Without a U, r²SCAN can turn an insulating oxide or halide with moments into a metal.", "r²SCAN can give a metal moments that are too large, or that the real one lacks, and can choose the wrong order."], "caution": "The crystal's structure or ground state is in some doubt; see the notes after the results.", "structure": {"cell": {"a": 9.492, "b": 6.047, "c": 8.81, "beta": 117.59}, "sites": [["Tl", "2a", 0, 0, 0], ["Cu", "4f", 0.25, 0.25, 0.5], ["Se", "4i", 0.4427, 0, 0.2431], ["O", "4i", 0.1808, 0, 0.5487], ["O", "4i", 0.3353, 0, 0.3437], ["O", "4i", 0.3386, 0, 0.0376], ["O", "8j", 0.0592, 0.2717, 0.2964]], "relaxed_in": "r²SCAN", "starting_structure": "a calculated one from the Materials Project"}, "values": {"filled_shells": {"Tl 6s": {"electrons_per_atom": 2.0, "centre_eV": -2.31, "lower_mark_eV": -4.7, "upper_mark_eV": -0.7}, "Tl 6p": {"electrons_per_atom": 0.4, "centre_eV": -3.24, "lower_mark_eV": -7.1, "upper_mark_eV": -1.7}, "Cu 3d": {"electrons_per_atom": 9.0, "centre_eV": -3.41, "lower_mark_eV": -5.9, "upper_mark_eV": -1.3}, "Se 4p": {"electrons_per_atom": 1.4, "centre_eV": -6.18, "lower_mark_eV": -7.5, "upper_mark_eV": -3.2}, "O 2p": {"electrons_per_atom": 4.8, "centre_eV": -3.2, "lower_mark_eV": -6.8, "upper_mark_eV": -1.1}}, "states_at_the_fermi_level_per_eV_per_atom": 0.069, "mean_states_per_eV_per_atom_in_ranges_from_the_fermi_level": {"−1.5 to 0 eV": 0.62, "−0.3 to 0 eV": 0.087, "0 to 0.3 eV": 0.1, "0 to 1.5 eV": 0.22}, "shares_at_the_fermi_level_percent": {"O 2p": 90, "Cu 3d": 8, "the rest": 2}, "states_at_the_fermi_level_per_eV_per_atom_of_its_element": {"Tl 6s": 0.002, "Tl 6p": 0.002, "Cu 3d": 0.042, "Se 4p": 0.001, "O 2p": 0.093}}, "ground_state": {"method": "r²SCAN", "program": "our DFT code", "energy_above_hull_meV_per_atom": 143, "magnetic_order": "ferromagnetic", "kind_of_order_is_decided_in_this_method": false}, "notes_on_the_results": {"notes": ["Within 1.5 eV of the Fermi level the density of states, per eV and atom and averaged over about 0.1 eV, is highest (1.44) at −1.25 eV. Within 1.5 eV of the Fermi level it is lowest (0.012) at the upper end of that range.", "The remaining notes are on the crystal's structure and ground state.", "The magnetic order is undecided, since the lowest states are too close to rank with confidence."]}, "run_times": {"this_property": ["Our DFT code, r²SCAN single point with density of states (15 atoms, 8×8×8 k-mesh, 14×14×14 k-mesh for the density of states, spin-polarised): 3.0 min on 16 vCPUs (AMD EPYC)."]}}